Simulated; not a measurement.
{"material": "SrAu2Al2", "space_group": "P4/nmm (129)", "method": "Plane-wave PAW DFT in our DFT code, on a perfect, fully ordered crystal, which may really be disordered, or stable only at another pressure or temperature. The main method, r²SCAN, relaxed it at 0 K within its space group, and searched its primitive cell for a lower electronic or magnetic state. Its Fermi surface is in r²SCAN, PBEsol, LAK (the meta-GGA of Lebeda, Aschebrock and Kümmel), HSE06 and r²SCAN with spin–orbit coupling, all from that structure and any moments, with no further search. Spin–orbit coupling is left out unless it's named. The interpolated bands were cut into sheets at a row of energies, for a thermal mean at 295 K, and Chambers's formula was summed over the electrons' semiclassical orbits on them, without magnetic breakdown. Except in any section on phonons, the scattering isn't calculated. Every state is assumed to have either the same mean free path λ or the same relaxation time, whose size then cancels from the weak-field Hall coefficient. In r²SCAN, PBEsol, LAK and HSE06 the sheets are the program's coarser ones, since the run with the usual ones failed. The Hall tensors for assumed scattering in r²SCAN, PBEsol, LAK and HSE06, at 295 K, and any bands' parts of them, come instead from further runs, in which our own code summed the weak-field limit of Chambers's formula over the sheets' triangles, with no orbits. Those sheets were cut at the usual accuracy.", "definitions": "The Hall tensor R is that of E = (R B) × J, and is negative for electrons. Its mean is a third of its trace. The Hall density is 1/|eR|, from that mean, and counts the carriers only for a single round pocket. ρλ is the resistivity times an equal path, and its mean is that of the mean conductivity. The Hall mobility is the size of the mean R over the mean resistivity, so in an anisotropic metal it mixes directions. It's left out where the anisotropy is extreme, or puts it above the mobility for every choice of axes. The ballistic conductance is per area of the named plane. x lies along a, y in the plane of a and b, and z at right angles to both.", "tests": "Our tests, as shares of a Hall tensor's largest component (or of 0.5e-10 m³/C, if that is more), for assumed scattering: in the main method, finer meshes and sheets moved about 4,000 metals' tensors at 0 K by a median 0.3%, about one in 100 by over 10%, and the worst by 56%. Our own sum over the triangles stands in for the orbits where the usual sheets failed, where ρλ differs over tenfold between directions, or where the tensors at 0 and 295 K lie very far apart. In PBEsol, VASP with BoltzTraP2 repeated 131 cells of up to 8 atoms within a median 2.5% for equal paths and 5% for equal times, though a tenth were over about 20% off, and the worst 73%. The finer settings moved the mean transverse magnetoresistance at 100 T nm by a median 0.3% of itself and up to 20%, where it's over 0.001%. HSE06's k-mesh is twice as coarse as the others', and neither it nor the phonons' meshes were tested.", "lab_check": "Our Hall coefficients missed their lab check, which was fixed beforehand for equal paths. In 15 nonmagnetic compounds at room temperature, two of them silicides and none an aluminide, the main method's differed from the measured ones by a median 59%, with one sign wrong, and 5 of 14 elements' signs were wrong too. For equal times the compounds' differed by 57%, with no sign wrong. With the phonons' own scattering they differed by 39%, with no sign wrong, in the 14 that gave a value. Most of the measurements are of films or were read off figures, and three doubtful ones were left out. Other studies of three of our worst misses, which we looked for only afterwards, differ from those used by up to tenfold and lie nearer to ours, so these figures may overstate our errors up to twofold.", "series": ["Crystals in P4/nmm with 2+2 Au, 2 Sr and 2+2 X in the primitive cell: Hall coefficients"], "doubts": ["Some of these results are doubtful; see the notes after them."], "with_the_phonons'_scattering": "Its phonons weren't calculated, so its stability is unchecked too.", "Hall_coefficient_at_295_K_for_assumed_scattering_1e-10_m3_C": {"r²SCAN": {"equal_mean_free_paths": {"field along a": -0.331, "field along c": 0.973, "mean": 0.103}, "equal_relaxation_times": {"field along a": -2.04, "field along c": -0.172, "mean": -1.42}}, "PBEsol": {"equal_mean_free_paths": {"field along a": -0.639, "field along c": 0.982, "mean": -0.099}, "equal_relaxation_times": {"field along a": -2.11, "field along c": -0.168, "mean": -1.46}}, "LAK": {"equal_mean_free_paths": {"field along a": -0.173, "field along c": 0.957, "mean": 0.204}, "equal_relaxation_times": {"field along a": -1.68, "field along c": -0.116, "mean": -1.16}}, "HSE06": {"equal_mean_free_paths": {"field along a": -0.288, "field along c": 1.02, "mean": 0.149}, "equal_relaxation_times": {"field along a": -1.69, "field along c": -0.179, "mean": -1.18}}, "r²SCAN with spin–orbit coupling": {"equal_mean_free_paths": {"field along a": -0.096, "field along c": 0.507, "mean": 0.105}, "equal_relaxation_times": {"field along a": -1.32, "field along c": -0.678, "mean": -1.1}}}, "its_mean_for_equal_paths": {"sign": "The methods disagree on its sign.", "range_across_methods_1e-10_m3_C": 0.303, "as_percent_of_their_mean_size": 230.0, "equal_times_give_the_opposite_sign_in": ["r²SCAN", "LAK", "HSE06", "r²SCAN with spin–orbit coupling"]}, "from_that_mean": {"PBEsol": {"sign": "as of electrons", "Hall_density_1e22_per_cm3": 63.2, "Hall_density_per_atom": 13.4, "Hall_mobility_for_each_nm_of_path_cm2_V_s": 0.0708}}, "by_band_in_r²SCAN_for_equal_paths": {"about": "The bands near the Fermi level, upwards in energy, but for those with next to no part. Two that a screw axis sticks together on a face of the zone count as one.", "bands": [{"percent_of_the_conductivity": 0.2, "part_of_the_mean_Hall_coefficient_1e-10_m3_C": 0.162}, {"percent_of_the_conductivity": 52.4, "part_of_the_mean_Hall_coefficient_1e-10_m3_C": 1.12}, {"percent_of_the_conductivity": 28.6, "part_of_the_mean_Hall_coefficient_1e-10_m3_C": -0.646}, {"percent_of_the_conductivity": 18.8, "part_of_the_mean_Hall_coefficient_1e-10_m3_C": -0.53}]}, "magnetoresistance": {"about": "The rise of the resistivity in a field, in % and to no finer than 0.001, for equal paths. It depends only on the field times the path. A mean is over fields and currents along x, y and z. These values have no lab check.", "transverse_mean": {"r²SCAN": {"100 T nm": 2.9, "1000 T nm": 88.0}, "PBEsol": {"100 T nm": 3.0, "1000 T nm": 91.0}, "LAK": {"100 T nm": 2.8, "1000 T nm": 87.0}, "HSE06": {"100 T nm": 2.8, "1000 T nm": 81.0}, "r²SCAN with spin–orbit coupling": {"100 T nm": 2.3, "1000 T nm": 82.0}}, "longitudinal_mean": {"r²SCAN": {"100 T nm": 1.3, "1000 T nm": 19.0}, "PBEsol": {"100 T nm": 1.4, "1000 T nm": 20.0}, "LAK": {"100 T nm": 1.3, "1000 T nm": 18.0}, "HSE06": {"100 T nm": 1.4, "1000 T nm": 19.0}, "r²SCAN with spin–orbit coupling": {"100 T nm": 1.0, "1000 T nm": 17.0}}, "in_r²SCAN_at_100_T_nm": {"field along x": {"current along x": 0.61, "current along y": 0.84, "current along z": 6.3}, "field along y": {"current along x": 0.84, "current along y": 0.61, "current along z": 6.3}, "field along z": {"current along x": 1.5, "current along y": 1.5, "current along z": 2.8}}}, "Fermi_surface": {"r²SCAN": {"rho_lambda_1e-16_ohm_m2": {"along a": 10.9, "along c": 32.9, "mean": 14.0}, "mean_speed_1e5_m_s": 7.08, "ballistic_conductance_1e15_S_m2": {"(001)": 0.29, "(100)": 0.632, "(110)": 0.602, "(101)": 0.606, "(111)": 0.589}}, "PBEsol": {"rho_lambda_1e-16_ohm_m2": {"along a": 10.9, "along c": 32.5, "mean": 13.9}, "mean_speed_1e5_m_s": 6.67, "ballistic_conductance_1e15_S_m2": {"(001)": 0.294, "(100)": 0.635, "(110)": 0.605, "(101)": 0.608, "(111)": 0.592}}, "LAK": {"rho_lambda_1e-16_ohm_m2": {"along a": 10.9, "along c": 32.4, "mean": 14.0}, "mean_speed_1e5_m_s": 7.18, "ballistic_conductance_1e15_S_m2": {"(001)": 0.292, "(100)": 0.633, "(110)": 0.602, "(101)": 0.607, "(111)": 0.59}}, "HSE06": {"rho_lambda_1e-16_ohm_m2": {"along a": 10.9, "along c": 29.7, "mean": 13.8}, "mean_speed_1e5_m_s": 7.93, "ballistic_conductance_1e15_S_m2": {"(001)": 0.31, "(100)": 0.635, "(110)": 0.604, "(101)": 0.612, "(111)": 0.593}}, "r²SCAN with spin–orbit coupling": {"rho_lambda_1e-16_ohm_m2": {"along a": 11.5, "along c": 39.5, "mean": 15.1}, "mean_speed_1e5_m_s": 6.43, "ballistic_conductance_1e15_S_m2": {"(001)": 0.247, "(100)": 0.586, "(110)": 0.571, "(101)": 0.559, "(111)": 0.558}}}, "at_0_K": {"Hall_coefficient_1e-10_m3_C": {"r²SCAN": {"equal_mean_free_paths": {"field along a": 0.241, "field along c": 1.05, "mean": 0.51}, "equal_relaxation_times": {"field along a": -2.0, "field along c": -0.15, "mean": -1.39}}}, "largest_change_of_a_component_with_finer_meshes_and_sheets_in_r²SCAN": {"equal_mean_free_paths": {"1e-10_m3_C": 0.002, "percent_of_the_largest_component": 0.2}, "equal_relaxation_times": {"1e-10_m3_C": 0.012, "percent_of_the_largest_component": 0.6}}}, "copper_calculated_likewise": {"Hall_coefficient_at_295_K_1e-10_m3_C": {"with_the_phonons'_scattering": {"r²SCAN": -0.399, "PBEsol": -0.389, "RPBE": -0.477}, "equal_mean_free_paths": {"r²SCAN": -0.357, "PBEsol": -0.358, "LAK": -0.35, "HSE06": -0.375}, "equal_relaxation_times": {"r²SCAN": -0.452, "PBEsol": -0.453, "LAK": -0.444, "HSE06": -0.472}}, "transverse_magnetoresistance_at_100_T_nm_percent": {"r²SCAN": 0.027, "PBEsol": 0.027, "LAK": 0.027, "HSE06": 0.028}}, "structure_in_r²SCAN": {"conventional_cell": {"lengths_A": [4.487, 4.487, 10.5501], "angles_deg": [90.0, 90.0, 90.0]}, "primitive_vectors_A": [[4.487, 0.0, 0.0], [0.0, 4.487, 0.0], [0.0, 0.0, 10.5501]], "fractional_sites": [["Sr", 0.5, 0.0, 0.2488], ["Sr", 0.0, 0.5, 0.7512], ["Au", 0.0, 0.0, 0.0], ["Au", 0.5, 0.5, 0.0], ["Au", 0.5, 0.0, 0.6296], ["Au", 0.0, 0.5, 0.3704], ["Al", 0.0, 0.0, 0.5], ["Al", 0.5, 0.5, 0.5], ["Al", 0.5, 0.0, 0.8752], ["Al", 0.0, 0.5, 0.1248]]}, "notes_on_the_results": {"doubts": ["In HSE06 the program warned of a possible lower state, with a gap or unpaired spins, though true metals can get that warning too. None was searched for.", "The mean Hall coefficient's sign depends on the scattering: r²SCAN's for equal paths is the opposite of that for equal times, and so may be wrong.", "In r²SCAN its bands' parts of the mean Hall coefficient for equal paths nearly cancel, so unequal scattering could change even its sign.", "In r²SCAN its ρλ differs 3-fold between directions, so a polycrystal's Hall coefficient can lie far from this mean."]}, "run_times": ["r²SCAN relaxation of the crystal, with a search for lower electronic states, in our DFT code (10 atoms): 96 s on 32 vCPUs (AMD EPYC 9755).", "r²SCAN Fermi sheets at 295 K, with their orbits in a magnetic field, in our DFT code, in which at least one calculation stopped for want of memory: 121 s on 16 vCPUs (Intel Xeon).", "r²SCAN Fermi sheets at 295 K, with their orbits in a magnetic field, in our DFT code (10 atoms): 49 s on 16 vCPUs (Intel Xeon).", "r²SCAN Fermi sheets at 0 K, with their orbits in a magnetic field, in our DFT code, 2 runs (10 atoms): 50 to 61 s each on 16 vCPUs (Intel Xeon).", "PBEsol Fermi sheets at 295 K, with their orbits in a magnetic field, in our DFT code, in which at least one calculation stopped for want of memory: 45 s on 16 vCPUs (AMD EPYC).", "PBEsol Fermi sheets at 295 K, with their orbits in a magnetic field, in our DFT code (10 atoms): 18 s on 16 vCPUs (AMD EPYC 9R45).", "LAK Fermi sheets at 295 K, with their orbits in a magnetic field, in our DFT code, in which at least one calculation stopped for want of memory: 35 s on 16 vCPUs (AMD EPYC).", "LAK Fermi sheets at 295 K, with their orbits in a magnetic field, in our DFT code (10 atoms): 34 s on 16 vCPUs (AMD EPYC).", "HSE06 Fermi sheets at 295 K, with their orbits in a magnetic field, in our DFT code, in which at least one calculation stopped for want of memory: 172 s on 16 vCPUs (AMD EPYC 9755).", "HSE06 Fermi sheets at 295 K, with their orbits in a magnetic field, in our DFT code (10 atoms): 98 s on 16 vCPUs (Intel Xeon).", "r²SCAN with spin–orbit coupling Fermi sheets at 295 K, with their orbits in a magnetic field, in our DFT code (10 atoms): 342 s on 16 vCPUs (AMD EPYC 9755).", "r²SCAN Fermi sheets at 295 K, for the sum over their triangles, in our DFT code (10 atoms): 319 s on 16 vCPUs (AMD EPYC).", "PBEsol Fermi sheets at 295 K, for the sum over their triangles, in our DFT code (10 atoms): 243 s on 16 vCPUs (AMD EPYC).", "LAK Fermi sheets at 295 K, for the sum over their triangles, in our DFT code (10 atoms): 224 s on 16 vCPUs (AMD EPYC 9755).", "HSE06 Fermi sheets at 295 K, for the sum over their triangles, in our DFT code (10 atoms): 410 s on 16 vCPUs (AMD EPYC)."]}